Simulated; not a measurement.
{"formula": "Ti3TaFe", "space_group": "C2/m", "property": "orbital make-up of the electronic states", "method": {"name": "r²SCAN, with Löwdin's projections of the states", "program": "our DFT code", "known_error": "In our tests on 61 crystals, our DFT code and VASP agreed within 0.05 eV on a centre and 1 point on a share nine times in ten, but another choice of orbitals often changes a share by 10 to 60% of itself, and typically moves a centre by 0.1 eV, or by 0.3 for an early metal's d and 0.7 for a metal's p."}, "notes": ["Our DFT code projects the states on free atoms' orbitals, made orthogonal by Löwdin's method, and our own script averages over energy, so counts and shares are approximate.", "A shell's centre is the mean energy of the middle 80% of its filled states, over all its element's atoms, and its marks are the means around their 10% and 90% points. Its count includes its share of the bonds, so a formally empty shell has one too.", "Energies are from the Fermi level, and states are counted down to −12 eV, or −17 for Ti 3d and Ta 5d. A shell may have gaps between its marks, so its centre is a mean and needn't be a level. Weight in a distant band can pull a mark far out, and the centre too.", "Densities of states are of both spins, and are converged to about 5%, except beside narrow peaks and in dips. Those at the Fermi level are averaged over about 0.1 eV, so beside a steep edge they take in its tail.", "The rest of the states lies in shells that aren't named, such as most elements' outer s, or in no orbital, as between the atoms. Most metals' empty p shells aren't projected on, so their neighbours' counts and shares take in part of that weight.", "These states are calculated without spin–orbit coupling, which would split Ta 5d.", "The remaining notes are on the crystal's structure and ground state.", "r²SCAN puts the magnetic metals Cr, Fe and Co too low in energy beside many of their compounds, so one that has been made can seem unstable, most of all where that element is among its competing phases.", "r²SCAN can give a metal moments that are too large, or that the real one lacks, and can choose the wrong order."], "caution": "The crystal's structure or ground state is in some doubt; see the notes after the results.", "values": {"filled_shells": {"Ti 3d": {"electrons_per_atom": 2.9, "centre_eV": -1.62, "lower_mark_eV": -3.3, "upper_mark_eV": -0.3}, "Ta 5d": {"electrons_per_atom": 4.2, "centre_eV": -1.79, "lower_mark_eV": -3.4, "upper_mark_eV": -0.4}, "Fe 3d": {"electrons_per_atom": 6.9, "centre_eV": -1.91, "lower_mark_eV": -3.1, "upper_mark_eV": -0.8}}, "states_at_the_fermi_level_per_eV_per_atom": 1.12, "mean_states_per_eV_per_atom_in_ranges_from_the_fermi_level": {"−1.5 to 0 eV": 1.25, "−0.3 to 0 eV": 1.06, "0 to 0.3 eV": 0.95, "0 to 1.5 eV": 1.08}, "shares_at_the_fermi_level_percent": {"Ti 3d": 60, "Ta 5d": 16, "Fe 3d": 9, "the rest": 16}, "states_at_the_fermi_level_per_eV_per_atom_of_its_element": {"Ti 3d": 1.12, "Ta 5d": 0.87, "Fe 3d": 0.5}}, "structure": {"cell": {"a": 15.668, "b": 3.027, "c": 6.796, "beta": 102.74}, "sites": [["Ti", "4i", 0.0028, 0, 0.214], ["Ti", "4i", 0.1861, 0, 0.8813], ["Ti", "4i", 0.2004, 0, 0.3277], ["Ta", "4i", 0.4016, 0, 0.452], ["Fe", "4i", 0.4005, 0, 0.9441]], "relaxed_in": "r²SCAN", "starting_structure": "a calculated one from the Alexandria database"}, "ground_state": {"method": "r²SCAN", "program": "our DFT code", "energy_above_hull_meV_per_atom": 73, "magnetic_order": "antiferromagnetic", "kind_of_order_is_decided_in_this_method": false}, "notes_on_the_results": {"notes": ["Within 1.5 eV of the Fermi level the density of states, per eV and atom and averaged over about 0.1 eV, is highest (1.60) at −1.25 eV. Within 1.5 eV of the Fermi level it is lowest (0.88) at +0.20 eV.", "The remaining notes are on the crystal's structure and ground state.", "The magnetic order is undecided, since the lowest states are too close to rank with confidence."]}, "run_times": {"this_property": ["Our DFT code, r²SCAN single point with density of states (20 atoms, 216 k-points, 1,100-point k-mesh for the density of states, spin-polarised): 4.0 min on 16 vCPUs (AMD EPYC)."]}}